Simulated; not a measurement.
{"formula": "Fe3Ge", "space_group": "Pmmn", "property": "orbital make-up of the electronic states", "method": {"name": "r²SCAN, with Löwdin's projections of the states", "program": "our DFT code", "known_error": "In our tests on 61 crystals, our DFT code and VASP agreed within 0.05 eV on a centre and 1 point on a share nine times in ten, but another choice of orbitals often changes a share by 10 to 60% of itself, and typically moves a centre by 0.1 eV, or by 0.3 for an early metal's d and 0.7 for a metal's p."}, "notes": ["Our DFT code projects the states on free atoms' orbitals, made orthogonal by Löwdin's method, and our own script averages over energy, so counts and shares are approximate.", "A shell's centre is the mean energy of the middle 80% of its filled states, over all its element's atoms, and its marks are the means around their 10% and 90% points. Its count includes its share of the bonds, so a formally empty shell has one too.", "Energies are from the Fermi level, and states are counted down to −12 eV, or −17 for Ge 4s and Ge 4p. A shell may have gaps between its marks, so its centre is a mean and needn't be a level. Weight in a distant band can pull a mark far out, and the centre too.", "Densities of states are of both spins, and are converged to about 5%, except beside narrow peaks and in dips. Those at the Fermi level are averaged over about 0.1 eV, so beside a steep edge they take in its tail.", "The rest of the states lies in shells that aren't named, such as most elements' outer s, or in no orbital, as between the atoms. Most metals' empty p shells aren't projected on, so their neighbours' counts and shares take in part of that weight.", "The remaining notes are on the crystal's structure and ground state.", "r²SCAN puts the magnetic metals Cr, Fe and Co too low in energy beside many of their compounds, so one that has been made can seem unstable, most of all where that element is among its competing phases.", "r²SCAN can give a metal moments that are too large, or that the real one lacks, and can choose the wrong order."], "structure": {"origin_choice": 2, "cell": {"a": 4.247, "b": 5.085, "c": 4.569}, "sites": [["Fe", "2a", 0.25, 0.25, 0.1432], ["Fe", "4e", 0.25, 0.5098, 0.651], ["Ge", "2b", 0.25, 0.75, 0.1649]], "relaxed_in": "r²SCAN", "starting_structure": "a guess, made by putting other elements into a known structure and scaling its cell"}, "values": {"filled_shells": {"Fe 3d": {"electrons_per_atom": 6.8, "centre_eV": -2.82, "lower_mark_eV": -4.9, "upper_mark_eV": -0.9}, "Ge 4s": {"electrons_per_atom": 1.5, "centre_eV": -10.04, "lower_mark_eV": -11.6, "upper_mark_eV": -4.2}, "Ge 4p": {"electrons_per_atom": 3.4, "centre_eV": -4.6, "lower_mark_eV": -6.9, "upper_mark_eV": -1.3}}, "states_at_the_fermi_level_per_eV_per_atom": 0.47, "mean_states_per_eV_per_atom_in_ranges_from_the_fermi_level": {"−1.5 to 0 eV": 0.72, "−0.3 to 0 eV": 0.48, "0 to 0.3 eV": 0.61, "0 to 1.5 eV": 0.76}, "shares_at_the_fermi_level_percent": {"Fe 3d": 74, "Ge 4p": 13, "Ge 4s": 3, "the rest": 10}, "states_at_the_fermi_level_per_eV_per_atom_of_its_element": {"Fe 3d": 0.47, "Ge 4s": 0.051, "Ge 4p": 0.25}}, "ground_state": {"method": "r²SCAN", "program": "our DFT code", "energy_above_hull_meV_per_atom": 71, "magnetic_order": "ferromagnetic"}, "notes_on_the_results": {"notes": ["Within 1.5 eV of the Fermi level the density of states, per eV and atom and averaged over about 0.1 eV, is highest (1.02) at +1.35 eV. Within 1.5 eV of the Fermi level it is lowest (0.44) at −0.10 eV.", "The remaining notes are on the crystal's structure and ground state.", "The search of magnetic orders also led to another form, with space group I4/mmm and 12.08 Å³ per atom, which is 15 meV per atom lower.", "The crystal lies 71 meV per atom above another structure of this formula, one from the Materials Project in space group Pm-3m."]}, "run_times": {"this_property": ["Our DFT code, r²SCAN single point with density of states (8 atoms, 504 k-points, 3,120-point k-mesh for the density of states, spin-polarised): 48 s on 16 vCPUs (AMD EPYC)."]}}